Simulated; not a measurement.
{"formula": "SrCu2F11", "space_group": "I4/mcm", "property": "Bader charges", "method": {"name": "r²SCAN, with Bader's analysis of the density", "program": "our DFT code", "known_error": "In our tests on over 100 crystals, our DFT code's and VASP's mean charges of an element differed by 0.01 e in the median, and by about 0.3 e at most, in perchlorates, where our DFT code's match a calculation with all the electrons."}, "notes": ["Sites are numbered by element in the order of the structure's list, and are given only where an element's atoms differ by 0.05 e or more.", "A Bader charge is not an oxidation state: in a salt it's usually smaller, and in an alloy it also counts how the atoms share the space.", "Our own script averages the atoms' charges, and gives any maximum of the density on a bond between two like atoms of a non-metal or metalloid to those atoms.", "The remaining notes are on the crystal's structure and ground state.", "DFT overbinds the F₃⁻ ion. In our test of the free ion, F⁻ and F₂ bind by 1.03 eV in CCSD(T), but by 1.76 in r²SCAN and 1.24 in HSE06. So a crystal that holds it can seem more stable than it is, by about that difference for each ion. In our tests on three salts of Br₃⁻ and I₃⁻, which are measured from the solid halogens, r²SCAN and HSE06 differed by under 0.1 eV, against 0.6 to 0.7 for those of F₃⁻.", "r²SCAN can choose the wrong magnetic order, or give one to a crystal that really has none."], "caution": "The crystal's structure or ground state is in some doubt; see the notes after the results.", "structure": {"cell": {"a": 8.954, "c": 10.492}, "sites": [["Sr", "4a", 0, 0, 0.25], ["Cu", "8h", 0.2057, 0.7057, 0], ["F", "4d", 0, 0.5, 0], ["F", "8h", 0.3579, 0.8579, 0], ["F", "32m", 0.101, 0.2054, 0.382]], "relaxed_in": "r²SCAN", "starting_structure": "a calculated one from the Alexandria database"}, "values": {"mean_charges_e": {"Sr": 1.79, "Cu": 1.78, "F": -0.49}, "charges_of_unlike_sites_e": {"F1": -0.14, "F2": -0.32, "F3": -0.57}, "mean_basin_volumes_Å3": {"Sr": 16.3, "Cu": 7.2, "F": 14.5}}, "ground_state": {"method": "r²SCAN", "program": "our DFT code", "energy_above_hull_meV_per_atom": 115, "magnetic_order": "antiferromagnetic"}, "notes_on_the_results": {"notes": ["The basins leave out 10% of the cell, where the density is under 0.001 electrons per bohr³.", "The remaining notes are on the crystal's structure and ground state.", "Without a U, the gap in r²SCAN of a compound with moments on an open d shell can be several times too narrow."]}, "run_times": {"this_property": ["Our DFT code, r²SCAN single point with Bader charges (28 atoms, 5×5×5 k-mesh, spin-polarised): 62 s on 16 vCPUs (AMD EPYC)."]}}